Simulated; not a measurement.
{"formula": "Ho3Si3O10F", "space_group": "P2_1/c", "property": "Bader charges", "method": {"name": "r²SCAN, with Bader's analysis of the density", "program": "our DFT code", "known_error": "In our tests on ten compounds of lanthanides with 4f in the core, our DFT code's charge on the lanthanide was 0.03 to 0.08 e higher than VASP's, and no other element's differed by more."}, "notes": ["Sites are numbered by element in the order of the structure's list, and are given only where an element's atoms differ by 0.05 e or more.", "A Bader charge is not an oxidation state: in a salt it's usually smaller, and in an alloy it also counts how the atoms share the space.", "Our own script averages the atoms' charges, and gives any maximum of the density on a bond between two like atoms of a non-metal or metalloid to those atoms.", "The remaining notes are on the crystal's structure and ground state.", "Ho is calculated as trivalent, with its 4f electrons held in the core, so their moment and levels are left out. Its PAW file is pslibrary's, regenerated with an added f projector that was set by agreement with VASP.", "The gap in r²SCAN is usually too narrow, but the 4f levels that are left out, above all Pr's and Tb's, can really lie inside a wide gap, and make the real one narrower still."], "structure": {"cell": {"a": 7.293, "b": 11.09, "c": 11.866, "beta": 120.29}, "sites": [["Ho", "4e", 0.0959, 0.2281, 0.1889], ["Ho", "4e", 0.244, 0.0318, 0.9813], ["Ho", "4e", 0.3053, 0.0982, 0.5042], ["Si", "4e", 0.214, 0.5367, 0.2082], ["Si", "4e", 0.2158, 0.587, 0.7409], ["Si", "4e", 0.3778, 0.7444, 0.1099], ["O", "4e", 0.0052, 0.6043, 0.1919], ["O", "4e", 0.0133, 0.1446, 0.8033], ["O", "4e", 0.1501, 0.0243, 0.1373], ["O", "4e", 0.1541, 0.0904, 0.6292], ["O", "4e", 0.2133, 0.68, 0.4824], ["O", "4e", 0.3031, 0.6074, 0.1217], ["O", "4e", 0.3503, 0.5505, 0.8926], ["O", "4e", 0.3874, 0.6787, 0.7318], ["O", "4e", 0.3971, 0.5213, 0.3617], ["O", "4e", 0.3957, 0.2265, 0.381], ["F", "4e", 0.2561, 0.2146, 0.0604]], "relaxed_in": "r²SCAN", "starting_structure": "a measured one from the Crystallography Open Database"}, "values": {"mean_charges_e": {"Ho": 2.3, "Si": 3.32, "O": -1.6, "F": -0.81}, "charges_of_unlike_sites_e": {"O1": -1.59, "O2": -1.57, "O3": -1.59, "O4": -1.57, "O5": -1.59, "O6": -1.69, "O7": -1.57, "O8": -1.69, "O9": -1.58, "O10": -1.58}, "mean_basin_volumes_Å3": {"Ho": 12.9, "Si": 2.8, "O": 14.7, "F": 12.7}}, "ground_state": {"method": "r²SCAN", "program": "our DFT code", "energy_above_hull_meV_per_atom": 0, "magnetic_order_without_4f_moments": "none"}, "run_times": {"this_property": ["Our DFT code, r²SCAN single point with Bader charges (68 atoms, 48 k-points): 66 s on 16 vCPUs (AMD EPYC)."]}}